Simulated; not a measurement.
{"formula": "CaRu2GeC", "space_group": "Cmcm", "property": "electric field gradients and quadrupole couplings", "method": {"name": "r²SCAN", "program": "dft", "known_error": "In our tests on 74 crystals, 83 quadrupole couplings of various elements lay typically 10% from the measured ones, and within 25% four times in five, though small ones can be far off."}, "notes": ["The gradients are for atoms at rest. Vzz is the tensor's principal value of largest size. A coupling is the size of eQVzz/h, for the isotope's tabulated quadrupole moment Q (Stone, IAEA, INDC(NDS)-0833, 2021)."], "caution": "Some of these results are doubtful; see the notes after them.", "structure": {"cell": {"a": 3.931, "b": 10.971, "c": 7.295}, "sites": [["Ca", "4c", 0, 0.4556, 0.25], ["Ru", "8f", 0, 0.1629, 0.0556], ["Ge", "4c", 0, 0.731, 0.25], ["C", "4a", 0, 0, 0]], "relaxed_in": "r²SCAN", "starting_structure": "a calculated one, made by putting other elements into a structure from the Materials Project or the Crystallography Open Database and relaxing it with the learned potential PET-OMat"}, "values": {"sites": {"Ca": {"Vzz_1e21_V_per_m2": -0.47, "asymmetry": 0.06, "Vzz_axis": "along a", "isotope": "43Ca", "quadrupole_coupling_size_MHz": 0.461, "highest_NQR_line_MHz": 0.099}, "Ru": {"Vzz_1e21_V_per_m2": -8.46, "asymmetry": 0.8, "isotope": "101Ru", "quadrupole_coupling_size_MHz": 94.1, "highest_NQR_line_MHz": 25.7}, "Ge": {"Vzz_1e21_V_per_m2": 4.04, "asymmetry": 0.86, "isotope": "73Ge", "quadrupole_coupling_size_MHz": 19.2, "highest_NQR_line_MHz": 2.99}, "C": {"Vzz_1e21_V_per_m2": -3.23, "asymmetry": 0.29}}}, "ground_state": {"method": "r²SCAN", "program": "dft", "energy_above_hull_meV_per_atom": 49, "magnetic_order": "none"}, "notes_on_the_results": {"notes": ["At Ru, Ge and C, a coarser mesh of k-points may change the gradient by up to a quarter, or by 0.04 × 10²¹ V/m² where it is small.", "Where the asymmetry is near 1, Vzz's sign and axis say little."]}, "run_times": {"this_property": ["r²SCAN single point with electric field gradients, 2 runs (10 atoms): 14 s (1,344 k-points) and 26 s (2,400 k-points) on 16 vCPUs (AMD EPYC)."]}}